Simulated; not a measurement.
{"formula": "AsP5", "space_group": "Cm", "property": "self-trapping of a carrier as a small polaron", "of": {"carrier": "electron"}, "method": {"name": "r²SCAN+rVV10 supercell at one k-point, searched from several distortions in PBEsol, with the carrier's self-interaction avoided by taking its energy from an orbital of the distorted, neutral cell and its forces from a run with a twentieth of it", "program": "VASP 6.6.1, with our DFT code for the permittivities", "known_error": "In 34 cases in oxides and halides, of which only three were free holes, it agreed with measurement on whether a carrier traps itself."}, "notes": ["A starting distortion around a single atom was calculated for As, and for no other element.", "Only a few of the crystal's bonds and sites were distorted, so a trap elsewhere isn't ruled out."], "caution": "The crystal's structure or ground state is in some doubt; see the notes after the results.", "values": {"trapping_energy_eV": 0.0}, "structure": {"cell": {"a": 10.765, "b": 3.351, "c": 8.118, "beta": 121.87}, "sites": [["As", "2a", 0, 0, 0], ["P", "2a", 0.0369, 0, 0.4886], ["P", "2a", 0.2589, 0, 0.1387], ["P", "2a", 0.4263, 0, 0.7675], ["P", "2a", 0.6025, 0, 0.701], ["P", "2a", 0.7919, 0, 0.3449]], "relaxed_in": "r²SCAN+rVV10", "starting_structure": "a calculated one from the Alexandria database"}, "ground_state": {"method": "r²SCAN+rVV10", "program": "our DFT code", "energy_above_hull_meV_per_atom": 30, "magnetic_order": "none"}, "notes_on_the_results": {"notes": ["The supercell has 48 atoms, and its images lie 10.5 Å apart. In that cell, at one mean-value k-point, away from Γ, VASP relaxed four starting distortions with PBEsol, in which none bound the electron, and then the likeliest of them with r²SCAN+rVV10. In r²SCAN+rVV10, at that k-point, the undistorted cell's lowest empty orbital is 69% on P and 31% on As, counting only what lies within spheres about the atoms, which would miss much of it if it is s-like.", "No self-trapped electron was found. From the likeliest starting structure it spread too far to count as localised in both functionals, even when the forces that it exerts on the atoms were artificially increased. So the trapping energy is given as 0. A large polaron, wider than the cell, isn't ruled out.", "The remaining notes are on the crystal's structure and ground state.", "In r²SCAN+rVV10, a gap as narrow as this crystal's is often half the real one, or less."]}, "run_times": {"this_property": ["Our DFT code, r²SCAN single point, 2 runs (6 atoms): 6 s (81 k-points) and 12 s (300 k-points) on 4 vCPUs (AMD EPYC).", "Our DFT code, r²SCAN single point with band energies (6 atoms, 200 k-points, bands at 285 k-points): 12 s on 16 vCPUs (AMD EPYC).", "Our DFT code, r²SCAN single point with band energies (6 atoms, 200 k-points, bands at 16 k-points): 11 s on 4 vCPUs (AMD EPYC).", "Our DFT code, r²SCAN DFPT permittivity and Born charges with their ground state (6 atoms, 81 k-points): 38 s on 16 vCPUs (AMD EPYC).", "Our DFT code, r²SCAN DFPT Γ-point phonons with their ground state (6 atoms, 81 k-points): 2.4 min on 16 vCPUs (AMD EPYC)."]}}